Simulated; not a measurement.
{"fragment": "CCHCHCHCC", "formula": "C6H3", "face": "Cu(111)", "about": "Part of a network of reactions for the thermal atomic layer deposition of Cu on itself. The slab was cut from the crystal at rev-vdW-DF2's lattice (a = 3.608 Å), and is 6.2 Å thick, with its lowest 50% of atoms held. In rev-vdW-DF2's tests of this slab with Cl, CO and an adatom, a finer k-mesh than the energies' moved an energy of adsorption by up to 0.02 eV (1.4%), a wider cell (where the site was the same) by 0.03 eV (2.2%), and more held layers by 0.04 eV (3.0%), where the percentages are of those energies' mean size.", "method": "Plane-wave PAW DFT. rev-vdW-DF2 made the structures and vibrations, from starts that learned potentials proposed, and r²SCAN+rVV10, optB88-vdW and RPBE are single points on those structures. optB88-vdW is close kin to rev-vdW-DF2, so their agreement shows little, and RPBE has no dispersion, so it binds large fragments too weakly. A star marks what is adsorbed. Each fragment is alone in its cell on a clean face, where a film that grows is crowded and rough. Energies are electronic, with no zero-point energy unless they say so. The slab is Cu64, with its lowest 32 atoms held, in a cell of 0.90 nm² by 25 Å, with a dipole correction. Its k-mesh is 2×2 shifted for structures and 4×4 shifted for energies, which are extrapolated from a Gaussian smearing of 0.2 eV. Each energy had a search for lower electronic states. rev-vdW-DF2's also tested for a magnet, and the other methods have spin only where it found one. Free molecules and solids were relaxed in rev-vdW-DF2 too, in cells and meshes of their own, and each method has one cutoff for them and the slab. Atoms count as bonded within 1.22 times the sum of their covalent radii plus 0.1 Å, and hollows of different stacking aren't told apart. Wavenumbers are with the slab held still, so by the reduced mass the stretch of a bond to one of its atoms is too low, by up to about half where that atom is much the lighter.", "search": "The learned potential PET-MAD relaxed 112 starts, which were made by docking it at random sites. It then tried 96 changes to the lowest. Another learned potential relaxed 144 more starts. DFT relaxed 5 of the proposed structures.", "known_errors": ["Against 9 binding energies of H, O and small molecules on Ru, Rh and Ir, derived from measurements, the mean absolute error was 0.33 eV (29% of the mean size) in rev-vdW-DF2, 0.49 (43%) in r²SCAN+rVV10, 0.33 (29%) in optB88-vdW and 0.29 (25%) in RPBE. In rev-vdW-DF2, all of them were too strong. RPBE's error is mostly that of NH₃ and two alkanes, which it binds too weakly or not at all. In rev-vdW-DF2, 7 differences between them of over 0.2 eV (0.61 on average) were 25% off, and 100% had the right sign. So rev-vdW-DF2 missed our pass mark (0.2 eV and 25%, with differences under 50% off and 85% right in sign). Trends between faces are barely tested. No measured case had a halogen, a precursor or a large ligand, or was on Mo or a compound.", "A random 75 early fragments were searched again, about three times as hard and from another seed. In rev-vdW-DF2 that found a state over 0.1 eV lower (3% of a mean formation energy) in 6 of them, by at most 0.8 eV. The larger ones among them had had about 50 to 65 starts on PET-MAD, where later ones have 112."], "first_starts_that_became_something_else_on_PET-MAD": {"cyclo[C(C)CCHCHCH]*": 2, "cyclo[CCCCHCHCH]*": 2, "cyclo[CCH(CHCC)CH]*": 1, "CHCCHCHCC*": 1}, "formation_energy_eV": {"reaction": "6 CH4(g) → CCHCHCHCC* + 10.5 H2(g)", "rev-vdW-DF2": 9.45, "r²SCAN+rVV10": 10.08, "optB88-vdW": 9.37, "RPBE": 11.05, "range": "1.68 eV, 17% of their mean size (0.71 eV without RPBE)", "signs": "agree"}, "in_rev-vdW-DF2": {"bonded": "C to 3 Cu (×2); C to 1 Cu", "bonds_to_the_slab_Å": {"C1–Cu(s)": [1.97, 1.98, 2.05], "C2–Cu(s)": [2.2], "C9–Cu(s)": [1.93, 1.94, 2.0]}, "own_bonds_Å": {"C1–C2": 1.28, "C2–C3": 1.38, "C3–H4": 1.1, "C3–C5": 1.39, "C5–H6": 1.09, "C5–C7": 1.42, "C7–H8": 1.1, "C7–C9": 1.38}, "bader_charge_e": -1.0, "bader_charges_e": {"C1": -0.35, "C2": -0.32, "C3": 0.06, "H4": 0.05, "C5": 0.01, "H6": 0.03, "C7": -0.01, "H8": 0.04, "C9": -0.51}, "work_function_eV": {"clean": 5.02, "with_it": 4.33}, "d_band_centre_of_the_bonded_atoms_when_clean_eV": -2.44, "largest_move_of_a_slab_atom_Å": 0.16, "wavenumbers_cm-1": "66 112 155 210 242 301 328 344 385 396 482 513 691 780 814 889 932 1056 1223 1236 1380 1406 1504 1786 2972 3023 3068", "poses_and_their_eV_above_it_on_the_structures_mesh": [["C to 3 Cu (×2); C to 1 Cu", 0.0], ["C to 3 Cu (×2)", 0.06], ["C to 3 Cu (×2)", 0.53]], "structure_Å": "C1 0.00 0.00 1.36; C2 0.85 0.50 2.19; C3 1.47 0.88 3.36; H4 0.93 0.57 4.27; C5 2.64 1.59 3.57; H6 2.87 1.78 4.62; C7 3.58 2.16 2.67; H8 4.37 2.74 3.17; C9 3.68 2.12 1.29; Cu(s) -0.04 -1.50 0.08; Cu(s) -1.33 0.73 0.09; Cu(s) 1.37 0.80 0.07; Cu(s) 3.84 0.67 0.04; Cu(s) 2.50 3.02 0.04; Cu(s) 5.06 2.94 0.11"}, "run_times": ["a search for a fragment's poses with the learned potential PET-MAD (73 atoms): 554 s on 16 vCPUs (AMD EPYC).", "relaxations with a learned potential, and not DFT (73 atoms): 19 s on one shared H100.", "rev-vdW-DF2 relaxation of a slab, 6 runs (64 to 73 atoms): 33 to 349 s each on 16 vCPUs (AMD EPYC, Intel Xeon).", "rev-vdW-DF2 single point on a slab, with a search for lower electronic states, 4 runs (64 to 73 atoms): 22 to 1,096 s each on 16 vCPUs (AMD EPYC, Intel Xeon).", "r²SCAN+rVV10 single point on a slab, with a search for lower electronic states, 2 runs (64 to 73 atoms): 210 to 640 s each on 16 vCPUs (AMD EPYC).", "optB88-vdW single point on a slab, with a search for lower electronic states, 2 runs (64 to 73 atoms): 73 to 84 s each on 16 vCPUs (AMD EPYC, Intel Xeon).", "RPBE single point on a slab, with a search for lower electronic states, 2 runs (64 to 73 atoms): 50 s each on 16 vCPUs (AMD EPYC).", "rev-vdW-DF2 force constants of an adsorbate by finite differences in the DFT code, 2 runs (73 atoms): 607 to 940 s each on 16 vCPUs (AMD EPYC, Intel Xeon)."]}